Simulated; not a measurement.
{"step": "N(CH3)2* → CH3NCH2* + H*", "face": "δ-Ni₂Si(100)", "about": "Part of a network of reactions for the thermal atomic layer deposition of Ni2Si on itself. The slab was cut from the crystal at rev-vdW-DF2's lattice (a = 5.016, b = 3.715, c = 7.040 Å), and is 6.9 Å thick, with its lowest 44% of atoms held and Ni outermost. In rev-vdW-DF2 it had the lowest surface energy, by only 1 to 3%, of 57 endings of 9 low-index faces that aren't polar, each in its smallest cell, at chemical potentials midway between those of the film's equilibria with its two neighbouring solids. In rev-vdW-DF2's tests of this slab with Cl, CO and an adatom, a finer k-mesh than the energies' moved an energy of adsorption by up to 0.007 eV (0.5%), a wider cell (where the site was the same) by 0.009 eV (0.7%), and more held layers by 0.07 eV (5.0%), where the percentages are of those energies' mean size. The film is taken to be this form of the crystal, though it may grow in another, or be amorphous.", "method": "Plane-wave PAW DFT in our DFT code. rev-vdW-DF2 made the structures and vibrations, from starts that learned potentials proposed, and r²SCAN+rVV10, optB88-vdW and RPBE are single points on those structures. optB88-vdW is close kin to rev-vdW-DF2, so their agreement shows little, and RPBE has no dispersion, so it binds large fragments too weakly. A star marks what is adsorbed. Each fragment is alone in its cell on a clean face, where a film that grows is crowded and rough. Energies are electronic, with no zero-point energy unless they say so. The slab is Ni48Si24, with its lowest 32 atoms held, in a cell of 1.05 nm² by 25 Å, with a dipole correction. Its k-mesh is 2×2 shifted for structures and 3×3 for energies, which are extrapolated from a Gaussian smearing of 0.2 eV. Each energy had a search for lower electronic states. rev-vdW-DF2's also tested for a magnet, and the other methods have spin only where it found one. Wavenumbers are with the slab held still, so by the reduced mass the stretch of a bond to one of its atoms is too low, by up to about half where that atom is much the lighter. Reactants and products are each at their lowest found, and apart, from runs that aren't among those timed here. Atoms count as bonded within 1.22 times the sum of their covalent radii plus 0.1 Å, and hollows of different stacking aren't told apart.", "search": "The learned potential PET-MAD began 18 scans and 40 guesses with the bonds half made, and refined the lowest, which it also tried at 24 other places. Another learned potential climbed from 32 copies of the lowest tops. DFT tried 4 of the lowest paths, and a lower one may exist. Moves between sites and conformers are taken to be faster than the step. One calculator jumped between all these structures, which is the likely cause of any warning on its trajectory's energy.", "known_errors": ["Against 15 barriers of small molecules on Ru, Rh, Ir and NiAl, derived from measurements (three are those of functionals that match molecular beams, one of them RPBE), the mean absolute error was 0.41 eV (46% of the mean size) in rev-vdW-DF2, 0.50 (55%) in r²SCAN+rVV10, 0.35 (39%) in optB88-vdW and 0.16 (18%) in RPBE. On average rev-vdW-DF2 put the 7 from the gas 0.56 eV (77%) too low, the 5 splittings on the surface 0.29 eV (31%) too low and the 3 recombinations 0.28 eV (22%) too high. In rev-vdW-DF2, 29 differences between them of over 0.2 eV (0.87 on average) were 58% off, and 86% had the right sign. So rev-vdW-DF2 missed our pass mark (0.2 eV and 25%, with differences under 50% off and 85% right in sign). RPBE met it. Trends between faces are barely tested. No measured case had a halogen, a precursor or a large ligand, or was on Mo or a silicide.", "A random 162 steps were searched again on PET-MAD alone, about three times as hard and from another seed. In rev-vdW-DF2 its top was over 0.1 eV lower (about 14% of a typical barrier) in 24, and that much higher in 11. Only 10 of the lower ones were converged saddles that lead to the products, and those were at most 0.5 eV lower.", "As a test of the program alone, VASP made r²SCAN+rVV10 single points on the same structures for 1099 steps of smaller fragments without spin. Its barriers differed from our DFT code's by a mean 0.004 eV (0.6% of their mean size), and by at most 0.03."], "outcome": "The top is a saddle that was converged on DFT's forces, with a negative curvature along its mode. DFT relaxations from its two sides gave the structures before and after it. Those could stop at 0.05 eV/Å, so either may be a shelf and no true minimum.", "top_above_the_reactants_eV": {"rev-vdW-DF2": 0.81, "r²SCAN+rVV10": 0.86, "optB88-vdW": 0.85, "RPBE": 0.67, "range": "0.19 eV, 24% of their mean size (0.05 eV without RPBE)"}, "reaction_energy_eV": {"rev-vdW-DF2": 0.38, "r²SCAN+rVV10": 0.4, "optB88-vdW": 0.43, "RPBE": 0.11, "range": "0.32 eV, 97% of their mean size (0.05 eV without RPBE)", "signs": "agree"}, "rates": {"about": "By transition-state theory, at kT/h over the highest in free energy of the top and the two sides, with no tunnelling, diffusion or count of equivalent paths. Where two fragments meet, a constant is per site, and is to be multiplied by both coverages. The adsorbate's atoms vibrate harmonically on a rigid slab, with imaginary modes and those under 50 cm⁻¹ raised to that, which understates the entropy of what is loosely bound.", "°C": [200, 300, 400], "forward": {"rev-vdW-DF2_zero_point_change_to_the_top_eV": -0.18, "rev-vdW-DF2_prefactor_over_the_top_at_300_°C_per_s": "2.2e+13", "log10_rate_constant_per_s": {"rev-vdW-DF2": [6.6, 7.8, 8.7], "r²SCAN+rVV10": [6.0, 7.4, 8.3], "optB88-vdW": [6.1, 7.5, 8.4], "RPBE": [8.0, 9.0, 9.7], "range": [2.0, 1.6, 1.4], "range_without_RPBE": [0.6, 0.4, 0.4]}}, "backward": {"rev-vdW-DF2_zero_point_change_to_the_top_eV": -0.02, "rev-vdW-DF2_prefactor_over_the_top_at_300_°C_per_s": "1.1e+12", "log10_rate_constant_per_s": {"rev-vdW-DF2": [7.7, 8.5, 9.0], "r²SCAN+rVV10": [7.4, 8.2, 8.8], "optB88-vdW": [7.8, 8.6, 9.1], "RPBE": [6.2, 7.2, 8.0], "range": [1.6, 1.4, 1.1], "range_without_RPBE": [0.4, 0.4, 0.3]}}}, "in_rev-vdW-DF2": {"apart": {"N(CH3)2*": "N to 1 Ni and 1 Si", "CH3NCH2*": "N to 1 Ni", "H*": "H to 2 Ni"}, "along_the_path": {"before": {"eV_against_the_top_on_the_structures_mesh": -0.2, "parting_C6–H9_Å": 1.18, "bonded": "N to 1 Ni"}, "top": {"eV_against_the_top_on_the_structures_mesh": 0.0, "parting_C6–H9_Å": 1.65, "bonded": "N to 1 Ni; H to 1 Ni"}, "after": {"eV_against_the_top_on_the_structures_mesh": -0.22, "parting_C6–H9_Å": 2.93, "bonded": "N to 1 Ni; H to 1 Ni"}}, "at_the_top": {"bonds_to_the_slab_Å": {"N5–Ni(s)": [1.9], "H9–Ni(s)": [1.58]}, "own_bonds_Å": {"C1–H2": 1.1, "C1–H3": 1.11, "C1–H4": 1.1, "C1–N5": 1.46, "N5–C6": 1.32, "C6–H7": 1.1, "C6–H8": 1.09}, "bader_charge_e": -0.2, "bader_charges_e": {"C1": 0.33, "H2": 0.0, "H3": 0.02, "H4": 0.03, "N5": -1.09, "C6": 0.55, "H7": 0.04, "H8": 0.06, "H9": -0.14}, "work_function_eV": {"clean": 4.95, "with_it": 4.41}, "d_band_centre_of_the_bonded_atoms_when_clean_eV": -1.34, "largest_move_of_a_slab_atom_Å": 0.1, "wavenumbers_cm-1": "490i 74 87 159 199 228 308 367 534 661 743 933 979 1073 1091 1212 1298 1388 1419 1426 1445 1545 2892 2958 2980 3022 3109", "structure_Å": "C1 0.00 0.00 2.68; H2 0.08 -0.29 3.74; H3 1.02 0.20 2.29; H4 -0.58 0.93 2.60; N5 -0.64 -1.05 1.89; C6 -0.39 -2.29 2.26; H7 0.04 -2.49 3.25; H8 -0.98 -3.09 1.81; H9 0.94 -2.80 1.44; Ni(s) -1.14 -0.66 0.10; Ni(s) 1.54 -3.21 0.04"}}, "run_times": ["a search for a fragment's poses with the learned potential PET-MAD (81 atoms): 451 s on 16 vCPUs (AMD EPYC).", "a search for a step's saddles with the learned potential PET-MAD (81 atoms): 440 s on 16 vCPUs (AMD EPYC).", "rev-vdW-DF2 search for a saddle and its ends in our DFT code, with the learned potential PET-MAD choosing the steps, 2 runs (81 atoms): 361 to 720 s each on 16 vCPUs (AMD EPYC).", "rev-vdW-DF2 relaxation of a slab in our DFT code (72 atoms): 23 s on 16 vCPUs (AMD EPYC).", "rev-vdW-DF2 single point on a slab in our DFT code, with a search for lower electronic states, 3 runs (72 to 81 atoms): 17 to 746 s each on 16 vCPUs (AMD EPYC, Intel Xeon).", "r²SCAN+rVV10 single point on a slab in our DFT code, with a search for lower electronic states, 2 runs (72 to 81 atoms): 100 to 190 s each on 16 vCPUs (AMD EPYC).", "optB88-vdW single point on a slab in our DFT code, with a search for lower electronic states, 2 runs (72 to 81 atoms): 37 to 203 s each on 16 vCPUs (AMD EPYC, Intel Xeon).", "RPBE single point on a slab in our DFT code, with a search for lower electronic states, 2 runs (72 to 81 atoms): 30 to 41 s each on 16 vCPUs (AMD EPYC).", "searches for saddles and their ends with a learned potential, and not DFT (81 atoms): 36 s on one shared H100.", "rev-vdW-DF2 force constants of an adsorbate by finite differences in our DFT code, 2 runs (81 atoms): 440 to 1,264 s each on 16 vCPUs (Intel Xeon)."]}